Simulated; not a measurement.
{"formula": "C19H11N3", "space_group": "P-1", "property": "band gap", "method": {"name": "HSE06, without phonons or spin–orbit coupling, but for the values that name the coupling", "program": "dft", "known_error": ""}, "notes": ["HSE06's band edges were sought on its k-mesh, at points where the ground state's bands lie at or near their edges, and where its own levels pointed to a narrower gap. So a place that symmetry doesn't fix is usually taken from those bands, and is only rough.", "Coordinates of k are in the reciprocal axes of the conventional cell."], "structure": {"cell": {"a": 8.77, "b": 9.075, "c": 9.794, "alpha": 83.86, "beta": 62.28, "gamma": 78.16}, "sites": [["C", "2i", 0.0274, 0.2156, 0.4495], ["C", "2i", 0.0238, 0.7764, 0.887], ["C", "2i", 0.058, 0.1382, 0.3256], ["C", "2i", 0.0904, 0.8016, 0.7205], ["C", "2i", 0.1207, 0.6659, 0.5072], ["C", "2i", 0.1599, 0.5092, 0.7083], ["C", "2i", 0.1889, 0.92, 0.1484], ["C", "2i", 0.1928, 0.6549, 0.6218], ["C", "2i", 0.1995, 0.0168, 0.2453], ["C", "2i", 0.1943, 0.574, 0.3835], ["C", "2i", 0.2074, 0.912, 0.676], ["C", "2i", 0.244, 0.3774, 0.6354], ["C", "2i", 0.3234, 0.8022, 0.0753], ["C", "2i", 0.3287, 0.446, 0.3589], ["C", "2i", 0.353, 0.993, 0.2634], ["C", "2i", 0.3514, 0.3576, 0.4726], ["C", "2i", 0.3904, 0.345, 0.9743], ["C", "2i", 0.4739, 0.7792, 0.0963], ["C", "2i", 0.4886, 0.8764, 0.19], ["H", "2i", 0.0676, 0.5089, 0.8299], ["H", "2i", 0.106, 0.1908, 0.5104], ["H", "2i", 0.0729, 0.9323, 0.1323], ["H", "2i", 0.1457, 0.5964, 0.2982], ["H", "2i", 0.2246, 0.2757, 0.7056], ["H", "2i", 0.3097, 0.7247, 0.0065], ["H", "2i", 0.3335, 0.6565, 0.563], ["H", "2i", 0.3668, 0.0677, 0.3346], ["H", "2i", 0.404, 0.4053, 0.2415], ["H", "2i", 0.3938, 0.1395, 0.796], ["H", "2i", 0.4423, 0.2514, 0.4383], ["N", "2i", 0.03, 0.2387, 0.9813], ["N", "2i", 0.3003, 0.9982, 0.6383], ["N", "2i", 0.2815, 0.4477, 0.0311]], "relaxed_in": "r²SCAN+rVV10", "starting_structure": "a measured one from the Crystallography Open Database"}, "values": {"band_gap_eV": 2.47, "gap_type": "indirect", "valence_top_at": "near k = (−0.01, 0.16, 0.18)", "conduction_bottom_at": "zone-boundary point k = (0.5, 0.5, 0.5)", "least_direct_gap_eV": 2.51, "least_direct_gap_at": "near k = (−0.01, 0.16, 0.18)", "band_gap_with_spin_orbit_eV": 2.47}, "ground_state": {"method": "r²SCAN+rVV10", "program": "dft", "energy_above_hull_meV_per_atom": 328, "band_gap_eV": 1.88, "magnetic_order": "none"}, "notes_on_the_results": {"notes": ["Spin–orbit coupling doesn't change the gap in r²SCAN on this structure, and so is taken not to change HSE06's.", "The remaining notes are on the crystal's structure and ground state.", "Its volume ends 7% smaller than in the measured structure from which it began. The calculation leaves out thermal and zero-point expansion."]}, "run_times": {"this_property": ["HSE06 single point with band energies (66 atoms, 18 k-points, bands at 8 k-points): 31 s on 32 vCPUs (AMD EPYC).", "r²SCAN single point, 2 runs (66 atoms): 10 s (18 k-points) and 26 s (64 k-points) on 16 vCPUs (Intel Xeon).", "r²SCAN single point with band energies, 3 runs (66 atoms, 18 k-points): from 22 s (bands at 15 k-points) to 63 s (bands at 96 k-points) on 16 vCPUs (Intel Xeon), summing to 2.0 min.", "r²SCAN+SOC single point with band energies (66 atoms, 18 k-points, with a search for the band edges over many further k-points): 31 s on 16 vCPUs (Intel Xeon).", "Together these used 66 vCPU-minutes.", "Of these, the runs added for a study of the band edges with spin–orbit coupling (methods run: r²SCAN, r²SCAN+SOC) used 49 vCPU-minutes.", "A calculation may also rest on runs that weren't added for it."]}}